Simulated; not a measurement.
{"step": "Al(N(CH3)2)2F* → Al(N(CH3)2)F* + N(CH3)2*", "face": "D0₂₃-ZrAl₃(110)", "about": "Part of a network of reactions for the thermal atomic layer deposition of ZrAl3 on itself. The slab was cut from the crystal at rev-vdW-DF2's lattice (a = 4.007, c = 17.296 Å), and is 8.6 Å thick, with its lowest 57% of atoms held and Al outermost. In rev-vdW-DF2 it had the lowest surface energy of 26 endings of 5 low-index faces that aren't polar, each in its smallest cell, at chemical potentials midway between those of the film's equilibria with its two neighbouring solids. In rev-vdW-DF2's tests of this slab with Cl, CO and an adatom, a finer k-mesh than the energies' moved an energy of adsorption by up to 0.03 eV (1.9%), a wider cell (where the site was the same) by 0.01 eV (0.7%), and more held layers by 0.05 eV (3.6%), where the percentages are of those energies' mean size. The film is taken to be this form of the crystal, though it may grow in another, or be amorphous.", "method": "Plane-wave PAW DFT in our DFT code. rev-vdW-DF2 made the structures and vibrations, from starts that learned potentials proposed, and r²SCAN+rVV10, optB88-vdW and RPBE are single points on those structures. optB88-vdW is close kin to rev-vdW-DF2, so their agreement shows little, and RPBE has no dispersion, so it binds large fragments too weakly. A star marks what is adsorbed. Each fragment is alone in its cell on a clean face, where a film that grows is crowded and rough. Energies are electronic, with no zero-point energy unless they say so. The slab is Al66Zr18, with its lowest 48 atoms held, in a cell of 1.47 nm² by 25 Å, with a dipole correction. Its k-mesh is 2×2 shifted for structures and 3×3 shifted for energies, which are extrapolated from a Gaussian smearing of 0.2 eV. Each energy had a search for lower electronic states. rev-vdW-DF2's also tested for a magnet, and the other methods have spin only where it found one. Wavenumbers are with the slab held still, so by the reduced mass the stretch of a bond to one of its atoms is too low, by up to about half where that atom is much the lighter. Reactants and products are each at their lowest found, and apart, from runs that aren't among those timed here. Free molecules and solids were relaxed in rev-vdW-DF2 too, in cells and meshes of their own, and each method has one cutoff for them and the slab. Atoms count as bonded within 1.22 times the sum of their covalent radii plus 0.1 Å, and hollows of different stacking aren't told apart.", "search": "The learned potential PET-MAD began 18 scans and 40 guesses with the bonds half made, and refined the lowest, which it also tried at 24 other places. Another learned potential climbed from 32 copies of the lowest tops. DFT tried 3 of the lowest paths, and a lower one may exist. Moves between sites and conformers are taken to be faster than the step. One calculator jumped between all these structures, which is the likely cause of any warning on its trajectory's energy.", "known_errors": ["Against 15 barriers of small molecules on Ru, Rh, Ir and NiAl, derived from measurements (three are those of functionals that match molecular beams, one of them RPBE), the mean absolute error was 0.41 eV (46% of the mean size) in rev-vdW-DF2, 0.50 (55%) in r²SCAN+rVV10, 0.35 (39%) in optB88-vdW and 0.16 (18%) in RPBE. On average rev-vdW-DF2 put the 7 from the gas 0.56 eV (77%) too low, the 5 splittings on the surface 0.29 eV (31%) too low and the 3 recombinations 0.28 eV (22%) too high. In rev-vdW-DF2, 29 differences between them of over 0.2 eV (0.87 on average) were 58% off, and 86% had the right sign. So rev-vdW-DF2 missed our pass mark (0.2 eV and 25%, with differences under 50% off and 85% right in sign). RPBE met it. Trends between faces are barely tested. No measured case had a halogen, a precursor or a large ligand, or was on Mo or a silicide.", "In all 26 whole reactions that were checked against tabulated enthalpies (of metal halides, carbonyls and RuO₄), all four methods put the way from the gaseous precursor to the film too far uphill, by a mean 1.6 to 1.9 eV a molecule (47% to 57% of the mean size). Their spread doesn't show this error, and how it's shared among the steps is unknown.", "A random 162 steps were searched again on PET-MAD alone, about three times as hard and from another seed. In rev-vdW-DF2 its top was over 0.1 eV lower (about 14% of a typical barrier) in 24, and that much higher in 11. Only 10 of the lower ones were converged saddles that lead to the products, and those were at most 0.5 eV lower.", "As a test of the program alone, VASP made r²SCAN+rVV10 single points on the same structures for 1099 steps of smaller fragments without spin. Its barriers differed from our DFT code's by a mean 0.004 eV (0.6% of their mean size), and by at most 0.03."], "outcome": "The top is a saddle that was converged on DFT's forces, with a negative curvature along its mode. DFT relaxations from its two sides gave the structures before and after it. Those could stop at 0.05 eV/Å, so either may be a shelf and no true minimum.", "top_above_the_reactants_eV": {"rev-vdW-DF2": 0.82, "r²SCAN+rVV10": 0.88, "optB88-vdW": 0.84, "RPBE": 0.77, "range": "0.11 eV, 13% of their mean size (0.06 eV without RPBE)"}, "top_above_the_free_molecule_eV": {"rev-vdW-DF2": -2.28, "r²SCAN+rVV10": -2.46, "optB88-vdW": -2.27, "RPBE": -0.93, "range": "1.53 eV, 77% of their mean size (0.19 eV without RPBE)", "signs": "agree"}, "reaction_energy_eV": {"rev-vdW-DF2": -0.12, "r²SCAN+rVV10": -0.06, "optB88-vdW": -0.07, "RPBE": -0.24, "range": "0.18 eV, 147% of their mean size (0.06 eV without RPBE)", "signs": "agree"}, "rates": {"about": "By transition-state theory, at kT/h over the highest in free energy of the top and the two sides, with no tunnelling, diffusion or count of equivalent paths. Where two fragments meet, a constant is per site, and is to be multiplied by both coverages. The adsorbate's atoms vibrate harmonically on a rigid slab, with imaginary modes and those under 50 cm⁻¹ raised to that, which understates the entropy of what is loosely bound.", "°C": [200, 300, 400], "forward": {"rev-vdW-DF2_zero_point_change_to_the_top_eV": -0.03, "rev-vdW-DF2_prefactor_over_the_top_at_300_°C_per_s": "2.3e+13", "log10_rate_constant_per_s": {"rev-vdW-DF2": [4.9, 6.4, 7.5], "r²SCAN+rVV10": [4.2, 5.8, 7.0], "optB88-vdW": [4.7, 6.2, 7.3], "RPBE": [5.4, 6.8, 7.8], "range": [1.2, 1.0, 0.8], "range_without_RPBE": [0.7, 0.6, 0.5]}}, "backward": {"rev-vdW-DF2_zero_point_change_to_the_top_eV": -0.02, "rev-vdW-DF2_prefactor_over_the_top_at_300_°C_per_s": "3.2e+12", "log10_rate_constant_per_s": {"rev-vdW-DF2": [2.7, 4.4, 5.6], "r²SCAN+rVV10": [2.5, 4.3, 5.5], "optB88-vdW": [3.0, 4.7, 5.8], "RPBE": [1.9, 3.8, 5.1], "range": [1.1, 0.9, 0.7], "range_without_RPBE": [0.5, 0.4, 0.3]}}, "from_the_gas": {"about": "Of an ideal gas that is trapped at every collision, and then either leaves or takes this step, on 15 sites a nm².", "collisions_per_site_and_s_at_10_Pa": [7000.0, 6300.0, 5800.0], "log10_chance_per_collision": {"rev-vdW-DF2": [0.0, 0.0, 0.0], "r²SCAN+rVV10": [0.0, 0.0, 0.0], "optB88-vdW": [0.0, 0.0, 0.0], "RPBE": [0.0, 0.0, -0.2], "range": [0.0, 0.0, 0.2], "range_without_RPBE": [0.0, 0.0, 0.0]}}}, "in_rev-vdW-DF2": {"apart": {"Al(N(CH3)2)2F*": "Al to 3 Al and 1 Zr; N to 1 Al (×2); F to 1 Al", "Al(N(CH3)2)F*": "Al to 4 Al and 1 Zr; N to 1 Al", "N(CH3)2*": "N to 2 Al"}, "along_the_path": {"before": {"eV_against_the_top_on_the_structures_mesh": -0.5, "parting_Al1–N15_Å": 1.97, "bonded": "Al to 2 Al and 1 Zr; N to 1 Al (×2)"}, "top": {"eV_against_the_top_on_the_structures_mesh": 0.0, "parting_Al1–N15_Å": 2.79, "bonded": "Al to 2 Al and 1 Zr; N to 1 Al (×2)"}, "after": {"eV_against_the_top_on_the_structures_mesh": -0.78, "parting_Al1–N15_Å": 3.86, "bonded": "Al to 3 Al and 1 Zr; N to 1 Al; N to 2 Al"}}, "at_the_top": {"bonds_to_the_slab_Å": {"Al1–Al(s)": [2.74, 2.75], "Al1–Zr(s)": [2.83], "N6–Al(s)": [2.01], "N15–Al(s)": [1.9]}, "own_bonds_Å": {"Al1–N6": 1.97, "C2–N6": 1.48, "N6–C7": 1.48, "C11–N15": 1.47, "N15–C16": 1.47, "Al1–F20": 1.69}, "bader_charge_e": -1.35, "bader_charges_e": {"Al1": 1.22, "C2": 0.28, "N6": -1.51, "C7": 0.3, "C11": 0.31, "N15": -1.4, "C16": 0.32, "F20": -0.89}, "work_function_eV": {"clean": 4.21, "with_it": 3.9}, "d_band_centre_of_the_bonded_atoms_when_clean_eV": 1.24, "largest_move_of_a_slab_atom_Å": 0.15, "wavenumbers_cm-1": "166i 66 75 78 103 133 146 163 177 188 200 203 230 250 261 269 278 281 320 345 452 480 499 750 889 914 1022 1029 1072 1074 1096 1113 1118 1137 1207 1213 1384 1388 1407 1411 1413 1416 1427 1435 1439 1444 1452 1460 2850 2868 2885 2901 2912 2923 2946 2953 2974 2981 2982 3044", "structure_Å": "Al1 0.00 0.00 1.40; C2 1.41 2.14 2.54; H3 1.54 1.65 3.53; H4 1.57 3.23 2.67; H5 2.18 1.76 1.86; N6 0.05 1.87 2.02; C7 -0.94 2.39 2.98; H8 -0.89 1.84 3.93; H9 -0.74 3.46 3.18; H10 -1.95 2.31 2.56; C11 -2.46 -1.64 2.45; H12 -3.40 -2.22 2.60; H13 -1.79 -2.24 1.82; H14 -1.98 -1.53 3.44; N15 -2.73 -0.33 1.85; C16 -3.68 0.41 2.68; H17 -4.62 -0.15 2.80; H18 -3.92 1.38 2.22; H19 -3.27 0.59 3.69; F20 0.45 -0.92 2.74; Zr(s) 0.10 -0.16 -1.43; Al(s) -0.35 2.39 0.11; Al(s) -2.40 0.28 0.08"}}, "notes": ["No barrier was sought between the gas and its adsorbed state."], "run_times": ["a search for a fragment's poses with the learned potential PET-MAD (104 atoms): 1,043 s on 16 vCPUs (Intel Xeon).", "a search for a step's saddles with the learned potential PET-MAD (104 atoms): 916 s on 16 vCPUs (AMD EPYC).", "rev-vdW-DF2 search for a saddle and its ends in our DFT code, with the learned potential PET-MAD choosing the steps (104 atoms): 555 s on 16 vCPUs (AMD EPYC).", "rev-vdW-DF2 relaxation of a slab in our DFT code (84 atoms): 34 s on 16 vCPUs (Intel Xeon).", "rev-vdW-DF2 single point on a slab in our DFT code, with a search for lower electronic states, 3 runs (84 to 104 atoms): 63 to 331 s each on 16 vCPUs (AMD EPYC, Intel Xeon).", "r²SCAN+rVV10 single point on a slab in our DFT code, with a search for lower electronic states, 2 runs (84 to 104 atoms): 99 to 206 s each on 16 vCPUs (AMD EPYC, Intel Xeon).", "optB88-vdW single point on a slab in our DFT code, with a search for lower electronic states, 2 runs (84 to 104 atoms): 49 to 56 s each on 16 vCPUs (AMD EPYC).", "RPBE single point on a slab in our DFT code, with a search for lower electronic states, 2 runs (84 to 104 atoms): 31 to 68 s each on 16 vCPUs (AMD EPYC, Intel Xeon).", "searches for saddles and their ends with a learned potential, and not DFT (104 atoms): 34 s on one shared H100.", "rev-vdW-DF2 force constants of an adsorbate by finite differences in our DFT code, 4 runs (104 atoms): 359 to 535 s each on 16 vCPUs (AMD EPYC, Intel Xeon)."]}